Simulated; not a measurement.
{"formula": "Nb2MnSi2", "space_group": "C2/m", "property": "relaxed structure and formation energy", "method": {"name": "r²SCAN", "program": "dft", "known_error": "On magnetic metals in our tests, it missed measured formation enthalpies by 0.08 eV per atom and volumes by 2% on average. Its competing phases and elements may have used any of our builds. Put on one zero, their energies agreed within 0.13 meV per atom in nine of ten, but about one magnetic run in fifty ended in another state."}, "notes": ["A learned potential took the relaxation's first steps, and DFT finished it. No distortion of lower symmetry was looked for, except any that an order of spins or orbitals brings, so the crystal may be unstable against one.", "The hull is built from a list of measured and predicted phases of these elements, in the same method. Most of those were relaxed by a learned potential and then loosely by DFT, which in a few left the potential's cell as it was.", "In our tests the cohesive energies of 22 transition metals missed by 0.4 eV per atom on average, and a compound carries its elements' errors in proportion.", "The states at the Fermi level are averaged over about 0.1 eV.", "A label such as Nb1 counts that element's sites, in the structure's order.", "The formation energy is relative to bcc Nb, antiferromagnetic δ-Mn (lower in r²SCAN than its usual form) and diamond Si.", "Our list of phases has no other structure of this formula, so none was compared.", "r²SCAN can give a metal moments that are too large, or that the real one lacks, and can choose the wrong order."], "structure": {"cell": {"a": 10.101, "b": 3.593, "c": 9.245, "beta": 118.72}, "sites": [["Nb", "4i", 0.0179, 0, 0.1837], ["Nb", "4i", 0.1892, 0, 0.6087], ["Mn", "4i", 0.2881, 0, 0.1339], ["Si", "4i", 0.3687, 0, 0.9354], ["Si", "4i", 0.4752, 0, 0.613]], "relaxed_in": "r²SCAN", "before_relaxation": {"source": "a calculated one from the Alexandria database", "space_group": "C2/m", "cell": {"a": 9.65, "b": 3.783, "c": 9.121, "beta": 118.19}, "sites": [["Nb", "4i", 0.004, 0, 0.1744], ["Nb", "4i", 0.1868, 0, 0.602], ["Mn", "4i", 0.2811, 0, 0.128], ["Si", "4i", 0.3564, 0, 0.9253], ["Si", "4i", 0.4814, 0, 0.6216]]}}, "values": {"formation_energy_eV_per_atom": -0.554, "energy_above_hull_meV_per_atom": 73, "cohesive_energy_eV_per_atom": 5.64, "band_gap_eV": 0.0, "states_at_fermi_level_per_eV_per_atom": 0.35, "unenhanced_sommerfeld_coefficient_mJ_per_K2_per_mol_of_atoms": 0.84, "density_g_per_cm3": 6.7, "volume_Å3_per_atom": 14.71, "magnetic_order": "antiferromagnetic", "kind_of_order_is_decided_in_this_method": true, "net_moment_μB_per_formula_unit": 0.0, "dimensions_of_bonding": 3, "is_polar": false, "nearest_neighbours_Å": {"Mn–Si": 2.27, "Si–Si": 2.33, "Nb–Si": 2.58}, "neighbours": {"Nb1": "6 Si (2 at 2.58, 2 at 2.64 and 2 at 2.73 Å), 4 Mn (2 at 2.79, 1 at 2.98 and 1 at 3.07 Å) and 5 Nb (2 at 3.19, 1 at 3.24 and 2 at 3.45 Å)", "Nb2": "6 Si at 2.63 to 2.87 Å, 2 Mn at 2.90 Å and 7 Nb at 3.19 to 3.45 Å", "Mn": "4 Si (2 at 2.27, 1 at 2.34 and 1 at 2.41 Å), 6 Nb at 2.79 to 3.07 Å and 2 Mn at 2.85 Å", "Si1": "3 Mn (2 at 2.27 and 1 at 2.34 Å), 1 Si at 2.33 Å and 5 Nb (2 at 2.64, 1 at 2.67 and 2 at 2.73 Å)", "Si2": "1 Si at 2.37 Å, 1 Mn at 2.41 Å and 7 Nb at 2.58 to 2.87 Å"}, "lowest_mixture_of_other_formulas": [{"formula": "NbMnSi", "space_group": "Pnma", "share_of_atoms": 0.6, "formation_energy_eV_per_atom": -0.61, "structure_is_by_analogy": true}, {"formula": "Nb5Si3", "space_group": "I4/mcm", "share_of_atoms": 0.229, "formation_energy_eV_per_atom": -0.738, "structure_is_from": "the Materials Project"}, {"formula": "NbSi2", "space_group": "P6_422", "share_of_atoms": 0.171, "formation_energy_eV_per_atom": -0.535, "structure_is_from": "the Materials Project"}], "energy_above_that_mixture_meV_per_atom": 73}, "run_times": {"relaxation_and_ground_state": ["The learned potential PET-OMat, first guess at the structure, which DFT may not use (10 atoms): 9 s on 4 vCPUs (Intel Xeon).", "r²SCAN single point, 2 runs (10 atoms): 13 s (72 k-points, spin-polarised) and 13 s (384 k-points, light settings) on 4 vCPUs (AMD EPYC).", "r²SCAN single point, 25 runs (spin-polarised): from 8 s (10 atoms, 400 k-points, light settings) to 48 s (20 atoms, 192 k-points, light settings) on 16 vCPUs, summing to 9.6 min.", "r²SCAN relaxation, 5 runs: from 15 s (10 atoms, 288 k-points, 8 steps) to 29 s (20 atoms, 140 k-points, spin-polarised, 6 steps) on 16 vCPUs, summing to 1.9 min.", "r²SCAN single point with band energies (20 atoms, 320 k-points, bands at 214 k-points, spin-polarised): 77 s on 16 vCPUs (AMD EPYC).", "Together these used 3.4 vCPU-hours."]}}